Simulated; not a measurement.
{"formula": "Rb2MnU3O11", "space_group": "R-3c", "property": "band gap", "method": {"name": "HSE06, without phonons or spin–orbit coupling, but for the values that name the coupling", "program": "dft", "known_error": "In our tests on eight chalcogenides of divalent manganese, HSE06 missed the measured gap by 0.3 eV on average, and was about 1 eV too narrow in the one oxide."}, "notes": ["Excitations within a partly filled d shell can absorb light far below this gap.", "That is with the moments along c, and is only an estimate, since a magnet's band edges may be other states in the two methods.", "The remaining notes are on the crystal's structure and ground state.", "r²SCAN+U can choose the wrong magnetic order, or give one to a crystal that really has none."], "caution": "The crystal's structure or ground state is in some doubt; see the notes after the results.", "values": {"band_gap_eV": 3.09, "gap_type": "direct", "valence_top_at": "Γ", "conduction_bottom_at": "Γ", "least_direct_gap_eV": 3.09, "band_gap_with_spin_orbit_eV": 2.7, "sizes_of_the_largest_moments_within_atomic_spheres_μB": {"Mn": 4.3}}, "structure": {"cell": {"a": 6.861, "c": 37.662}, "sites": [["Rb", "12c", 0, 0, 0.1729], ["Mn", "6b", 0, 0, 0], ["U", "18e", 0.3672, 0, 0.25], ["O", "12c", 0, 0, 0.0953], ["O", "18e", 0.7486, 0, 0.25], ["O", "36f", 0.0225, 0.2734, 0.5336]], "relaxed_in": "r²SCAN+U (U = 1.7 eV on Mn and 1 eV on uranium)", "starting_structure": "a measured one from the Crystallography Open Database"}, "ground_state": {"method": "r²SCAN+U", "program": "dft", "energy_above_hull_meV_per_atom": 0, "band_gap_eV": 1.9, "band_gap_with_spin_orbit_eV": 1.51, "magnetic_order": "ferromagnetic"}, "notes_on_the_results": {"notes": ["Both edges belong to the majority spin.", "The gap with spin–orbit coupling is HSE06's, less the 0.39 eV that the coupling takes from the gap in r²SCAN+U on this structure.", "The remaining notes are on the crystal's structure and ground state.", "The ground state's band edges weren't searched for again with spin–orbit coupling, so its gap with that may be too wide."]}, "run_times": {"this_property": ["HSE06 single point with band energies (34 atoms, 16 k-points, bands at 3 k-points, spin-polarised): 6.3 min on 16 vCPUs (AMD EPYC)."]}}